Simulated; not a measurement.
{"formula": "MgGeO3", "space_group": "Pbca", "property": "relaxed structure and formation energy", "method": {"name": "r²SCAN", "program": "dft", "known_error": "On oxides and halides in our tests, it missed measured formation enthalpies by 0.07 eV per atom and volumes by 1% on average. Its competing phases and elements may have used any of our builds. Put on one zero, their energies agreed within 0.13 meV per atom in nine of ten, but about one magnetic run in fifty ended in another state."}, "notes": ["A learned potential took the relaxation's first steps, and DFT finished it. No distortion of lower symmetry was looked for, except any that an order of spins or orbitals brings, so the crystal may be unstable against one.", "The hull is built from a list of measured and predicted phases of these elements, in the same method. Most of those were relaxed by a learned potential and then loosely by DFT, which in a few left the potential's cell as it was.", "A label such as Mg1 counts that element's sites, in the structure's order.", "The formation energy is relative to hcp Mg, diamond Ge and O₂ molecules.", "A real form can lie above another if it is made at high pressure or temperature. DFT can also misrank two forms, as r²SCAN puts rutile above anatase, and hcp Co above bcc.", "The gap in r²SCAN is typically 20 to 30% too narrow, by our tests."], "structure": {"cell": {"a": 5.344, "b": 18.852, "c": 8.947}, "sites": [["Mg", "8c", 0.1506, 0.1233, 0.1569], ["Mg", "8c", 0.1583, 0.1222, 0.5115], ["Ge", "8c", 0.0406, 0.7293, 0.6547], ["Ge", "8c", 0.1939, 0.0278, 0.8398], ["O", "8c", 0.0195, 0.6791, 0.1596], ["O", "8c", 0.0335, 0.6871, 0.4853], ["O", "8c", 0.1283, 0.5557, 0.678], ["O", "8c", 0.1616, 0.1931, 0.7085], ["O", "8c", 0.1696, 0.5696, 0.988], ["O", "8c", 0.184, 0.5647, 0.3379]], "relaxed_in": "r²SCAN", "before_relaxation": {"source": "a calculated one from the Materials Project", "space_group": "Pbca", "cell": {"a": 5.337, "b": 18.818, "c": 8.921}, "sites": [["Mg", "8c", 0.1513, 0.1232, 0.1574], ["Mg", "8c", 0.1588, 0.1227, 0.5106], ["Ge", "8c", 0.0387, 0.7292, 0.6545], ["Ge", "8c", 0.1944, 0.0279, 0.84], ["O", "8c", 0.0187, 0.6789, 0.16], ["O", "8c", 0.0325, 0.6873, 0.484], ["O", "8c", 0.1287, 0.5559, 0.6772], ["O", "8c", 0.1625, 0.1928, 0.7078], ["O", "8c", 0.1684, 0.5699, 0.9887], ["O", "8c", 0.1835, 0.5648, 0.3379]]}}, "values": {"formation_energy_eV_per_atom": -2.345, "energy_above_hull_meV_per_atom": 6, "cohesive_energy_eV_per_atom": 5.17, "band_gap_eV": 3.84, "gap_is_direct": true, "least_direct_gap_eV": 3.84, "density_g_per_cm3": 4.27, "volume_Å3_per_atom": 11.27, "magnetic_order": "none", "dimensions_of_bonding": 3, "is_polar": false, "nearest_neighbours_Å": {"Ge–O": 1.71, "Mg–O": 2.01}, "neighbours": {"Mg1": "6 O at 2.01 to 2.15 Å [MgO₆ octahedron, angles 81 to 99°]", "Mg2": "6 O at 2.01 to 2.26 Å [MgO₆ octahedron, uneven bonds, angles 74 to 108°]", "Ge1 and Ge2": "4 O at 1.71 to 1.81 Å [GeO₄ tetrahedron, angles 95 to 119°]", "O1 and O6": "1 Ge at 1.73 to 1.74 Å and 3 Mg at 2.05 to 2.15 Å", "O2 and O5": "1 Ge at 1.71 Å and 2 Mg at 2.01 to 2.06 Å", "O3 and O4": "2 Ge at 1.77 to 1.81 Å (119 to 125° apart) and 1 Mg at 2.21 to 2.26 Å"}, "shortest_distances_of_other_pairs_Å": {"Mg–Ge": 2.88, "Mg–Mg": 3.03, "Ge–Ge": 3.12}, "lowest_mixture_of_other_formulas": [{"formula": "Mg2GeO4", "space_group": "Fd-3m", "share_of_atoms": 0.7, "formation_energy_eV_per_atom": -2.568, "structure_is_from": "the Materials Project"}, {"formula": "GeO2", "space_group": "P4_2/mnm", "share_of_atoms": 0.3, "formation_energy_eV_per_atom": -1.818, "structure_is_from": "the Materials Project"}], "energy_above_that_mixture_meV_per_atom": -3}, "measured": ["Measured on MgGeO3 (ilmenite, R-3): density 4.97 g/cm³.", "Measured on MgGeO3 (phase not stated): formation enthalpy -1208.3 kJ/mol (298 K).", "Measured on MgGeO3 (phase not stated): formation enthalpy -2.5046 eV/atom (298 K).", "Measured: optical gap 5.68 eV (polycrystal, 295 K, diffuse reflectance).", "Measured on MgGeO3 (C2/c): volume 10.88 Å³/atom (293 K, diffraction)."], "notes_on_the_results": {"notes": ["Through its 6 O, Mg1 shares edges with 5 Mg, and corners with 6 Ge. Through its 6 O, Mg2 shares edges with 3 Mg and 1 Ge, and corners with 6 Ge. Through its 4 O, Ge1 shares an edge with 1 Mg, and corners with 5 Mg and 2 Ge (Ge–O–Ge 125°). Through its 4 O, Ge2 shares corners with 7 Mg and 2 Ge (Ge–O–Ge 119°).", "The crystal lies 6 meV per atom above another structure of this formula, a measured one (COD 9000963) in space group C2/c. That structure has a formation energy of −2.351 eV per atom and 10.9 Å³ per atom, and is listed with 20 atoms in its primitive cell. On its own mesh of k-points, that structure's gap is 3.5 eV in r²SCAN.", "The relaxed crystal is itself among the listed phases, one from the Materials Project, and the Materials Project or the COD lists a sample in its space group.", "No moments survive from a start with parallel spins.", "The band gap is direct, at Γ."]}, "run_times": {"relaxation_and_ground_state": ["The learned potential PET-MAD, first guess at the structure, which DFT may not use (80 atoms): 15 s on 4 vCPUs (AMD EPYC).", "r²SCAN single point (80 atoms, 12 k-points, spin-polarised): 71 s on 4 vCPUs (AMD EPYC).", "r²SCAN single point (80 atoms, 48 k-points): 3 s on one H100 GPU.", "r²SCAN relaxation (80 atoms, 12 k-points, 4 steps): 4 s on one H100 GPU.", "r²SCAN single point with band energies (80 atoms, 12 k-points, bands at 22 k-points): 4 s on one H100 GPU.", "r²SCAN single point with band energies (80 atoms, 12 k-points, bands at 4 k-points): 34 s on 4 vCPUs (AMD EPYC 9R45).", "Together these used 8.0 vCPU-minutes and 11 s of an H100."]}}